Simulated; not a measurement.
{"formula": "BaLa7Mg5Nb3O24", "space_group": "Cm", "property": "effective masses", "method": {"name": "r²SCAN without spin–orbit coupling or phonons, as the bare bands' conductivity masses, averaged over each edge's carriers at 300 K", "program": "The DFT code and BoltzTraP2 26.3.1"}, "notes": ["A carrier's mass is the harmonic mean over directions.", "The distance to the next band is the least at one k-point, among the states within 0.1 eV of the edge.", "Values are capped at 50 mₑ. A heavier mass is only rough, and the interpolation's noise can make it far too light.", "The calculated cell is nearly 4 copies of a smaller one. That folds the bands, so the next band can be the same one, brought from another wavevector.", "The remaining notes are on the crystal's structure and ground state.", "In a wide-gap oxide of Ti, V, Nb, Ta, Mo or W, the gap in r²SCAN is typically 0 to 15% below the measured edge of absorption, by our tests."], "caution": "Some of these results are doubtful; see the notes after them.", "structure": {"cell": {"a": 18.785, "b": 5.628, "c": 9.786, "beta": 100.27}, "sites": [["Ba", "2a", -0.0017, 0, 0.001], ["La", "2a", 0.1327, 0, 0.3804], ["La", "2a", 0.2544, 0, 0.7349], ["La", "2a", 0.3675, 0, 0.1502], ["La", "2a", 0.4925, 0, 0.5052], ["La", "2a", 0.6233, 0, 0.8862], ["La", "2a", 0.7579, 0, 0.2618], ["La", "2a", 0.8645, 0, 0.6155], ["Mg", "2a", 0.1868, 0, 0.0661], ["Mg", "2a", 0.3121, 0, 0.4425], ["Mg", "2a", 0.4365, 0, 0.8156], ["Mg", "2a", 0.6853, 0, 0.5644], ["Mg", "2a", 0.9385, 0, 0.3187], ["Nb", "2a", 0.0626, 0, 0.6883], ["Nb", "2a", 0.5618, 0, 0.1924], ["Nb", "2a", 0.8113, 0, 0.9421], ["O", "2a", 0.1451, 0, 0.8483], ["O", "2a", 0.2294, 0, 0.2721], ["O", "2a", 0.3956, 0, 0.6105], ["O", "2a", 0.4785, 0, 0.0343], ["O", "2a", 0.6458, 0, 0.3505], ["O", "2a", 0.727, 0, 0.7822], ["O", "2a", 0.8854, 0, 0.108], ["O", "2a", 0.9785, 0, 0.532], ["O", "4b", 0.015, 0.2529, 0.2897], ["O", "4b", 0.0162, 0.2571, 0.7782], ["O", "4b", 0.1109, 0.2433, 0.5895], ["O", "4b", 0.1143, 0.2627, 0.096], ["O", "4b", 0.2594, 0.2509, 0.5398], ["O", "4b", 0.2609, 0.2537, 0.0348], ["O", "4b", 0.3597, 0.2572, 0.8425], ["O", "4b", 0.3648, 0.25, 0.3454]], "relaxed_in": "r²SCAN", "starting_structure": "a calculated one from the Materials Project"}, "values": {"electron_mass_mₑ": 3.1, "electron_masses_by_direction_mₑ": {"along b": 1.1, "at 17° from c": 37, "at 17° from the normal to the bc plane": "over 50"}, "electron_density_of_states_mass_mₑ": 5.5, "effective_density_of_conduction_states_at_300_K_per_cm3": 3.3e+20, "distance_to_the_next_conduction_band_eV": 0.04, "hole_mass_mₑ": 2.2, "hole_masses_by_direction_mₑ": {"along b": 0.81, "at 2° from c": 13, "at 2° from the normal to the bc plane": 44}, "hole_density_of_states_mass_mₑ": 3.5, "effective_density_of_valence_states_at_300_K_per_cm3": 1.6e+20, "distance_to_the_next_valence_band_eV": 0.1}, "ground_state": {"method": "r²SCAN", "program": "dft", "energy_above_hull_meV_per_atom": 19, "magnetic_order": "none"}, "notes_on_the_results": {"notes": ["Electrons: 1.08 mₑ along b, 36.8 at 17° from c and 79 at 17° from the normal to the bc plane, with a harmonic mean of 3.10. Their density-of-states mass, with all bands and valleys, is 5.53 mₑ. At the edge's own wavevector, the next band lies 0.08 eV higher. Among the states within 0.1 eV of the edge, that vertical distance falls to about 0.04 eV.", "The remaining notes are on the crystal's structure and ground state.", "Another structure of this formula, one from the Materials Project in space group P1, lies 5 meV per atom below the crystal."], "on_the_method": {"known_error": "We have no test on bands as narrow as its electrons', whose masses depend strongly on the functional, and whose real carriers often hop as small polarons, while in our tests the holes' masses of nine semiconductors were 13% off HSE06's."}}, "run_times": {"this_property": ["r²SCAN single point with band energies, 5 runs (40 atoms, 16 k-points): from 46 s (bands at 36 k-points) to 7.2 min (bands at 320 k-points) on 16 vCPUs (Intel Xeon), summing to 20 min.", "BoltzTraP2, band interpolation and Boltzmann transport (40 atoms, 14 bands, 484 irreducible k-points): 7 s on 4 vCPUs (AMD EPYC).", "Together these used 5.5 vCPU-hours."]}}